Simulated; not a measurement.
{"material": "amorphous SiO₂/largely crystalline HfO₂ with an oxide layer of 75% Sm and 25% Zr", "family": "dipole layers between amorphous silica and largely crystalline hafnia", "design": {"dopant": "Zr", "codopant": "Sm", "share": 75}, "added_cations_1e14_per_cm2": {"Sm": 5.44, "Zr": 1.81}, "method": "Learned potentials made this structure. NEP89 quenched the two films, and PET-MAD relaxed them, and then, with every mass set to 25 u, melted the middle of the stack at 5000 K, held it at 3200 K for 4.5 ps, cooled it to 1400 K in 9 ps and then to 100 K, and relaxed it. r²SCAN in our DFT code at 500 eV (PAW, Γ point, dipole correction) then relaxed it for up to 12 steps, towards 0.12 eV/Å. Atoms tagged 0 stayed where the potentials put them, and those tagged 2 moved as one body. The undoped stacks' and crystalline oxides' values were calculated beforehand in our DFT code, with the same PAW files. A threshold shift is the vacuum step of a blank, which is the same stack with a layer of HfO₂, less this stack's. The learned potential is poor for open 4f shells, so it melted Y in place of Sm, and only the DFT relaxation tells the two apart. There Sm is trivalent, with its 4f electrons held in the core, so their levels are left out of the gap.", "check_against_measurements": "This method missed its check: for six elements, differences between mean shifts were 0.32 V off, where 0.25 was allowed and predicting no change gives 0.44. That supports a large change's direction, and not its size. The other quantities are unchecked. No measured shift was compared for Sm. No measured shift was compared for Zr.", "limits": "There is no silicon channel, gate metal or fixed charge, and the layer was put at the interface by hand. The potentials have no explicit long-range electrostatics. PET-MAD's energies favour large dipoles more than r²SCAN's do, so it probably exaggerates differences between layers. The slab's free faces can set its gap. The melt's height is fixed by an assumed volume for each oxide, which the added thickness mostly repeats.", "note": "This is one small glass. Its step scatters from glass to glass by 0.6 to 1.2 V, depending on the layer, so only the mean of many is a prediction. A state's shares are as our DFT code divides it among the atoms, and another division would give other shares.", "caution": "Some of these results are doubtful; see the notes after them.", "zero_of_the_shifts": "The blank only adds HfO₂ to HfO₂, which should shift nothing, yet its vacuum step lies 0.26 ± 0.05 V from that of the stack with no layer, for an unknown cause. So the zero of these shifts is unsure by about that much, and those from the blank were mostly more negative than the measured ones.", "threshold_shift_of_all_cells_V": {"mean": -0.406, "standard_error": 0.067, "cells": 128, "mean_from_the_stack_with_no_layer": -0.142}, "r2SCAN": {"vacuum_step_hafnia_less_silica_eV": -0.563, "slab_gap_eV": 4.072, "highest_filled_state_shares": {"O": 0.95, "Si": 0.0, "Hf": 0.05, "Sm": 0.0, "Zr": 0.0}, "lowest_empty_state_shares": {"O": 0.58, "Si": 0.06, "Hf": 0.15, "Sm": 0.19, "Zr": 0.02}, "threshold_shift_V": -0.833, "largest_force_left_eV_per_angstrom": 0.12, "dopants": {"Sm": {"effective_coordination_number": 5.39, "oxygen_bond_angstrom": 2.32, "share_of_its_oxygens_on_Si": 0.72, "share_of_its_oxygens_on_Hf": 0.28}, "Zr": {"effective_coordination_number": 4.77, "oxygen_bond_angstrom": 2.032, "share_of_its_oxygens_on_Si": 0.2, "share_of_its_oxygens_on_Hf": 0.7}}, "Si_O_Si_bridges": 40, "oxygens_on_one_Si": 16, "O_O_bonds": 0}, "structure_from_the_learned_potentials": {"cell_angstrom": [10.5, 10.5, 29.0], "elements": "O O Si O Si O O O O O Si Si O O O O O O O Si O O Si O O O O O Si O O O O Si O Si O Si O O Si O O O Si O O O Si O Si Si Si Si Si O O O O O O O O O Si Si Si Si O Si O Si O O O Hf O O O O O O O Hf Hf O O O O O Hf Hf O O O O O O Hf Hf O O Hf O Hf O O Hf Hf O Hf Hf O O Hf O Hf O O Hf O O O O O O Hf O Hf O O Hf O O O Hf O Hf Hf O O Hf Hf O Sm O Zr Sm O Sm O Sm O O Sm O O O O O Sm Zr O O O", "tags": "111011001000011111000100110010101011101010011011010000000011000001111111212212121112222111212211112111111221122112221222212122221122111211222112111111111111111111111", "positions_angstrom": [[0.246, 3.179, 11.895], [10.296, 3.77, 9.155], [2.124, 0.583, 9.333], [2.556, 7.418, 8.557], [10.435, 2.696, 10.355], [5.3, 4.677, 11.445], [2.048, 0.667, 7.73], [3.734, 3.728, 5.797], [1.709, 9.561, 9.674], [0.396, 8.59, 7.513], [4.088, 7.032, 8.207], [5.14, 9.681, 6.678], [4.251, 5.845, 7.12], [5.677, 1.543, 14.994], [7.805, 2.564, 15.451], [7.084, 6.556, 11.073], [0.164, 7.482, 9.821], [9.752, 5.886, 11.57], [7.866, 5.01, 7.408], [4.957, 4.532, 6.481], [5.914, 10.472, 7.88], [8.224, 0.058, 9.137], [1.022, 4.642, 8.371], [4.654, 8.32, 7.417], [6.277, 1.622, 10.299], [4.887, 10.416, 11.923], [7.579, 8.41, 7.708], [7.849, 2.363, 8.147], [1.446, 0.485, 15.3], [9.134, 9.117, 5.636], [2.895, 10.227, 15.593], [1.551, 3.405, 7.459], [7.02, 4.424, 9.704], [1.189, 8.236, 8.861], [7.804, 1.021, 13.412], [8.256, 6.236, 12.258], [7.532, 10.324, 15.887], [7.139, 3.821, 8.227], [3.049, 4.678, 12.604], [9.204, 5.132, 5.265], [0.628, 6.301, 10.813], [6.347, 9.361, 5.603], [3.873, 10.435, 6.005], [1.523, 5.302, 9.781], [7.252, 1.047, 14.907], [7.524, 7.031, 5.522], [4.309, 7.158, 12.525], [1.013, 1.562, 9.993], [2.306, 0.413, 6.147], [3.599, 1.04, 9.888], [7.704, 5.474, 5.859], [7.001, 9.549, 8.703], [0.225, 5.644, 5.652], [2.143, 3.384, 5.917], [7.676, 8.526, 6.083], [5.615, 3.677, 7.698], [6.231, 4.824, 5.453], [2.024, 1.841, 5.413], [4.991, 6.425, 9.45], [8.874, 2.139, 10.623], [0.423, 7.21, 5.196], [0.58, 5.734, 7.246], [1.295, 9.807, 5.481], [1.266, 4.502, 5.088], [0.193, 8.676, 5.921], [2.952, 6.417, 12.877], [6.049, 5.561, 10.34], [7.754, 1.522, 9.561], [6.377, 9.013, 10.069], [4.525, 3.932, 12.592], [4.363, 2.352, 12.114], [4.832, 1.185, 10.943], [9.215, 6.891, 22.077], [4.085, 2.969, 19.91], [7.466, 9.644, 23.851], [5.718, 8.355, 23.471], [4.016, 0.33, 20.228], [2.22, 4.371, 21.888], [8.91, 7.825, 18.614], [3.97, 1.961, 23.91], [9.35, 5.28, 18.065], [4.259, 7.562, 16.641], [5.065, 2.775, 17.374], [9.222, 3.112, 23.476], [0.467, 0.527, 22.377], [5.724, 4.363, 21.891], [0.471, 1.961, 23.904], [2.254, 0.234, 18.307], [0.499, 8.232, 20.029], [7.397, 3.057, 19.768], [9.216, 8.356, 23.47], [9.327, 9.475, 19.752], [3.963, 9.645, 23.845], [7.467, 7.203, 23.898], [4.977, 3.989, 14.136], [5.544, 5.402, 18.198], [3.962, 5.511, 20.267], [0.197, 7.256, 16.601], [7.467, 5.772, 22.371], [5.936, 3.507, 15.844], [7.469, 10.287, 20.141], [1.952, 1.418, 13.982], [5.618, 9.524, 19.743], [0.457, 0.293, 20.232], [2.195, 9.372, 19.773], [3.965, 7.205, 23.897], [3.968, 4.4, 23.843], [2.215, 4.114, 19.745], [0.557, 1.489, 18.393], [0.463, 9.646, 23.842], [3.966, 5.774, 22.371], [7.405, 6.431, 18.064], [7.496, 5.607, 20.102], [7.472, 1.959, 23.912], [3.968, 0.527, 22.383], [0.469, 4.402, 23.839], [3.964, 6.809, 18.584], [5.721, 9.614, 21.893], [2.218, 6.894, 22.073], [5.722, 3.109, 23.478], [2.22, 1.641, 22.089], [7.366, 4.837, 16.471], [5.717, 6.887, 22.081], [6.042, 7.884, 18.667], [2.215, 9.617, 21.887], [9.22, 4.366, 21.888], [2.22, 3.113, 23.473], [5.721, 1.638, 22.096], [3.881, 1.516, 18.478], [9.784, 10.322, 17.995], [9.218, 1.642, 22.092], [7.469, 0.524, 22.384], [0.416, 5.47, 20.22], [2.25, 2.733, 18.208], [5.369, 9.246, 14.433], [2.216, 8.357, 23.467], [2.357, 6.435, 14.364], [5.753, 4.145, 19.801], [0.467, 5.776, 22.366], [7.472, 4.4, 23.846], [9.212, 9.617, 21.891], [9.177, 4.003, 19.768], [0.463, 6.789, 18.575], [0.468, 7.206, 23.893], [9.258, 8.925, 16.34], [2.221, 5.549, 18.317], [9.166, 3.91, 16.428], [8.724, 2.96, 12.973], [0.51, 9.664, 15.112], [1.459, 3.511, 13.694], [3.921, 8.27, 19.999], [2.135, 8.017, 15.867], [7.833, 4.827, 12.928], [0.772, 1.552, 16.286], [4.141, 0.466, 13.918], [5.199, 10.354, 17.896], [1.728, 6.788, 11.863], [9.411, 2.721, 17.936], [7.345, 7.672, 16.408], [10.107, 3.804, 14.63], [6.093, 8.449, 12.196], [5.749, 8.904, 16.361], [0.437, 2.954, 19.935], [8.052, 7.588, 13.073], [2.177, 8.009, 18.176]]}, "structure_after_r2SCAN": {"cell_angstrom": [10.5, 10.5, 29.0], "elements": "O O Si O Si O O O O O Si Si O O O O O O O Si O O Si O O O O O Si O O O O Si O Si O Si O O Si O O O Si O O O Si O Si Si Si Si Si O O O O O O O O O Si Si Si Si O Si O Si O O O Hf O O O O O O O Hf Hf O O O O O Hf Hf O O O O O O Hf Hf O O Hf O Hf O O Hf Hf O Hf Hf O O Hf O Hf O O Hf O O O O O O Hf O Hf O O Hf O O O Hf O Hf Hf O O Hf Hf O Sm O Zr Sm O Sm O Sm O O Sm O O O O O Sm Zr O O O", "tags": "111011001000011111000100110010101011101010011011010000000011000001111111212212121112222111212211112111111221122112221222212122221122111211222112111111111111111111111", "positions_angstrom": [[0.182, 3.23, 11.84], [10.277, 3.775, 9.118], [2.107, 0.592, 9.321], [2.556, 7.418, 8.557], [10.427, 2.711, 10.332], [5.448, 4.63, 11.512], [2.048, 0.667, 7.73], [3.734, 3.728, 5.797], [1.708, 9.564, 9.676], [0.396, 8.59, 7.513], [4.088, 7.032, 8.207], [5.14, 9.681, 6.678], [4.251, 5.845, 7.12], [5.319, 1.447, 15.077], [7.521, 2.382, 15.257], [7.13, 6.566, 11.123], [0.136, 7.478, 9.785], [9.772, 5.921, 11.591], [7.866, 5.01, 7.408], [4.957, 4.532, 6.481], [5.914, 10.472, 7.88], [8.242, 0.037, 9.102], [1.022, 4.642, 8.371], [4.654, 8.32, 7.417], [6.288, 1.587, 10.237], [4.747, 10.33, 11.711], [7.579, 8.41, 7.708], [7.849, 2.363, 8.147], [1.144, 0.318, 14.922], [9.134, 9.117, 5.636], [2.57, 10.087, 15.337], [1.551, 3.405, 7.459], [7.053, 4.45, 9.694], [1.189, 8.236, 8.861], [7.278, 0.838, 13.256], [8.298, 6.223, 12.318], [7.212, 10.13, 15.712], [7.139, 3.821, 8.227], [3.042, 4.589, 12.223], [9.204, 5.132, 5.265], [0.613, 6.314, 10.785], [6.347, 9.361, 5.603], [3.873, 10.435, 6.005], [1.513, 5.307, 9.77], [6.857, 0.899, 14.809], [7.524, 7.031, 5.522], [4.279, 7.024, 12.548], [1.002, 1.57, 9.974], [2.306, 0.413, 6.147], [3.591, 1.102, 9.764], [7.704, 5.474, 5.859], [7.001, 9.549, 8.703], [0.225, 5.644, 5.652], [2.143, 3.384, 5.917], [7.676, 8.526, 6.083], [5.615, 3.677, 7.698], [6.231, 4.824, 5.453], [2.024, 1.841, 5.413], [4.995, 6.407, 9.474], [8.88, 2.095, 10.566], [0.423, 7.21, 5.196], [0.58, 5.734, 7.246], [1.295, 9.807, 5.481], [1.266, 4.502, 5.088], [0.193, 8.676, 5.921], [2.929, 6.226, 12.702], [6.089, 5.569, 10.376], [7.763, 1.494, 9.521], [6.388, 8.984, 10.038], [4.49, 3.865, 12.497], [4.397, 2.303, 11.988], [4.819, 1.152, 10.824], [8.977, 6.462, 21.699], [3.769, 2.535, 19.684], [7.227, 9.215, 23.472], [5.48, 7.926, 23.093], [3.772, -0.106, 19.888], [1.982, 3.942, 21.509], [8.668, 7.399, 18.273], [3.731, 1.532, 23.531], [9.196, 4.872, 17.777], [4.014, 7.274, 16.301], [5.177, 2.395, 17.529], [8.983, 2.684, 23.097], [0.229, 0.098, 21.998], [5.485, 3.934, 21.512], [0.233, 1.532, 23.526], [2.027, -0.153, 17.976], [0.248, 7.832, 19.661], [7.182, 2.641, 19.584], [8.978, 7.927, 23.091], [9.088, 9.084, 19.338], [3.724, 9.216, 23.467], [7.228, 6.775, 23.519], [4.707, 3.862, 14.102], [5.233, 4.917, 17.558], [3.793, 5.089, 19.826], [-0.04, 6.921, 16.22], [7.229, 5.343, 21.992], [5.666, 3.455, 15.924], [7.226, 9.847, 19.756], [1.714, 1.353, 13.737], [5.371, 9.074, 19.423], [0.203, -0.115, 19.858], [1.944, 8.964, 19.417], [3.726, 6.777, 23.518], [3.729, 3.972, 23.464], [1.983, 3.714, 19.37], [0.329, 1.076, 18.042], [0.225, 9.218, 23.463], [3.727, 5.346, 21.992], [7.204, 6.082, 17.725], [7.175, 5.177, 19.645], [7.233, 1.53, 23.534], [3.73, 0.098, 22.005], [0.231, 3.973, 23.46], [3.698, 6.41, 18.187], [5.483, 9.185, 21.514], [1.98, 6.465, 21.695], [5.483, 2.681, 23.099], [1.982, 1.213, 21.71], [7.288, 4.607, 16.197], [5.479, 6.459, 21.702], [5.772, 7.426, 18.347], [1.976, 9.188, 21.509], [8.981, 3.938, 21.509], [1.982, 2.684, 23.095], [5.482, 1.209, 21.717], [3.668, 1.122, 18.218], [9.613, 9.881, 17.583], [8.98, 1.213, 21.713], [7.231, 0.096, 22.006], [0.216, 5.072, 19.855], [2.08, 2.354, 17.789], [5.117, 9.149, 14.253], [1.978, 7.929, 23.088], [2.215, 5.954, 14.138], [5.494, 3.654, 19.362], [0.228, 5.348, 21.987], [7.234, 3.971, 23.467], [8.973, 9.188, 21.512], [8.948, 3.559, 19.45], [0.214, 6.407, 18.206], [0.23, 6.777, 23.514], [8.975, 8.569, 15.682], [1.98, 5.142, 17.908], [9.005, 3.506, 16.229], [8.532, 2.788, 12.884], [0.266, 9.495, 14.556], [1.437, 3.607, 13.704], [3.658, 7.845, 19.635], [1.909, 7.799, 15.506], [7.846, 4.811, 12.927], [0.379, 1.29, 15.956], [3.899, 0.444, 13.71], [4.948, 9.973, 17.626], [1.746, 6.857, 11.776], [9.105, 2.266, 17.728], [7.045, 7.354, 16.069], [9.947, 3.636, 14.494], [6.076, 8.464, 12.212], [5.512, 8.619, 16.118], [0.259, 2.542, 19.574], [8.157, 7.56, 13.198], [1.938, 7.609, 17.826]]}, "notes_on_the_results": {"known_limit": "Where our DFT code holds a lanthanide's 4f shell in the core, it uses pslibrary's PAW files with an added f projector. That projector was set by agreement with VASP, so a repeat in VASP isn't wholly independent. "}, "run_times": ["melt and quench of 2 cells with the learned potential PET-MAD, 64 runs (165 atoms): 2,221 to 6,675 s each on 4 vCPUs (AMD EPYC, Intel Xeon).", "r²SCAN relaxation in our DFT code, 128 runs (165 atoms): 161 to 1,222 s each on 16 vCPUs (AMD EPYC, Intel Xeon).", "HSE06 single point in our DFT code, 4 runs (165 atoms): 526 to 1,057 s each on 16 vCPUs (AMD EPYC, Intel Xeon)."]}